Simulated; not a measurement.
{"formula": "Cu2V2O7", "space_group": "Fdd2", "property": "a calculation that gave no result", "of": {"calculation": "a search for hops in a learned potential", "settings": {"ion": "O", "by": "vacancy"}}, "method": {"name": "a search for hops in a learned potential, for the crystal as relaxed in r²SCAN", "program": "UPET 0.3.1, and the DFT code"}, "notes": ["The remaining notes are on the crystal's structure and ground state.", "A real form can lie above another if it is made at high pressure or temperature. DFT can also misrank two forms, as r²SCAN puts rutile above anatase, and hcp Co above bcc.", "r²SCAN can choose the wrong magnetic order, or give one to a crystal that really has none."], "caution": "The crystal's structure or ground state is in some doubt; see the notes after the results.", "structure": {"cell": {"a": 8.594, "b": 20.524, "c": 6.371}, "sites": [["Cu", "16b", 0.1184, 0.0851, 0], ["V", "16b", 0.0958, 0.3002, 0.7309], ["O", "8a", 0, 0, 0.3985], ["O", "16b", 0.0562, 0.248, 0.2713], ["O", "16b", 0.0586, 0.3563, 0.5279], ["O", "16b", 0.0987, 0.0883, 0.7036]], "relaxed_in": "r²SCAN", "starting_structure": "a measured one from the Crystallography Open Database"}, "ground_state": {"method": "r²SCAN", "program": "dft", "energy_above_hull_meV_per_atom": 8, "magnetic_order": "antiferromagnetic"}, "notes_on_the_results": {"notes": ["No barrier is given for O by vacancies, since the search in the learned potential failed to reach the saddle of a hop that may decide the barrier. So DFT had no sound path to calculate. The search ran in the learned potential PET-OMat, in a supercell of 66 atoms that repeats every 8.6 Å, with the crystal's lattice held. The vacancy and its saddles were then relaxed again in a cell of 264 atoms (16.4 Å), whose energies are given. The potential has no notion of charge. The vacancy is lowest at O2. It is 0.02 eV higher when spread out, with 2 O atoms off their sites in place of 3, whose sites span 6.01 Å (1 atom of V has moved 1.1 Å); 0.18 eV higher at O4 (1 atom of V has moved 1.0 Å); 0.95 eV higher when spread out, with 2 O atoms off their sites in place of 3, whose sites span 4.87 Å; and 1.26 eV higher when split, with one O between two empty sites, O3 and O3, that lie 2.78 Å apart (that O has 1 Cu at 1.86 Å and 2 V at 1.89 to 1.97 Å). A plain vacancy at O3 isn't stable. Energies are counted from the vacancy's lowest form. The vacancy's lowest hops are one from O2 to the split form on O3/O3, in which 2 atoms move together, by 3.13 and 0.95 Å, with its saddle at 1.26 eV; one from the spread-out form on O1/O2/O2 to the spread-out form on O1/O3/O3, in which 4 atoms move, but not in step, by 2.14, 2.00, 1.34 and 0.87 Å, at 1.28 eV (1.62 in the smaller cell); one from O2 to O2, of 3.33 Å, at 1.30 eV; one from O4 to the spread-out form on O1/O3/O3, in which 3 atoms move together, by 2.85, 0.87 and 0.76 Å, at 1.36 eV; one from O4 to the split form on O3/O3, in which 2 atoms move, but not in step, by 2.85 and 0.95 Å, at 1.39 eV. Of 34 candidate hops, 13 were followed to a saddle. As the potential relaxes them, without DFT, the hops that it followed to a saddle cross the crystal along c at 1.30 eV, which is at best an upper limit. That figure doesn't count as a value. Halfway along, and roughly relaxed by the potential in the smaller cell, 2 hops whose saddles weren't reached lie at 0.73 eV and 0.90 eV. The search broke down there, so that is no result. Every barrier, place, length and energy here, but the perfect crystal's, comes from structures that the learned potential relaxed and DFT didn't. Fixed settings of the search for hops, unless a run says otherwise: BFGS relaxes the defect's forms to 0.015 eV/Å or for 150 steps, whichever comes first. Each hop is first relaxed halfway along, in up to 5 of the roomiest ways past the atoms in between. Only hops that may bear on a barrier, and a few more, get a band, by one of those ways. Another way gets one only if its middle lies below that band's top, so a lower way can be missed. A band starts with 5 to 9 images between its ends, and has springs of 1 eV/Å² and the improved tangent. FIRE moves it to 0.3 eV/Å or for 25 steps, and then, with its top image climbing and looser limits for the others, to 0.04 eV/Å or for 80 steps. A band that passes a resting place is split there. A top image that hasn't settled is then moved on its own, by BFGS. A hop is given up if its ends relax to other places, if over 0.12 eV/Å is left on its top image, or if an atom jumps over 2.2 Å between images. In a larger cell BFGS relaxes each form and saddle to 0.01 eV/Å or for 110 steps, with a saddle kept from moving along its unstable mode, or along its band if none is found. It counts as lost there if its fastest atom's distance to one of its 4 nearest neighbours changes by over 0.3 Å. Any band still running 120 minutes into the search is stopped, and so is any relaxation at 180 minutes. Fixed settings of the denser bands in PET-OMat: up to 12 hops that still have no saddle, and may decide the easiest path or the barrier that was asked for, get such bands from two starts, and keep the lower. Those have 7 to 35 images between their ends, whatever number the run has set, and springs of 5 eV/Å². FIRE moves them whole for up to 250 steps, and only then do their top images climb, by BFGS. They are given up 220 minutes into the search, and in this potential the search's other two limits on time are 180 minutes longer than usual. Within one search, any second potential only recalculates the energies, with no atom moved, and its figures aren't given here.", "The remaining notes are on the crystal's structure and ground state.", "The crystal lies 8 meV per atom above another structure of this formula, a measured one (COD 9009357) in space group C2/c.", "Without a U, the gap in r²SCAN of a compound with moments on an open d shell can be several times too narrow."]}, "run_times": {"this_calculation": ["The learned potential PET-OMat, relaxations and nudged elastic bands for a vacancy's hops, then single points of the smaller cell in MACE-MPA-0 (65 atoms, at least 13 paths, minima and saddles relaxed again with 263 atoms): 2.2 h on 16 vCPUs (Intel Xeon)."]}}